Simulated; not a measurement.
{"formula": "CsC4O2N2H3S", "space_group": "C2/m", "property": "shifts of the vibrations at Γ with pressure", "method": {"name": "harmonic modes at Γ, from force constants by perturbation theory in r²SCAN, in cells with 2% less and more volume, with the shape and atoms relaxed", "program": "The DFT code, with our own scripts for the modes and their slopes", "known_error": "In our tests on 14 insulators without moments, half of 62 measured slopes, all under 10 cm⁻¹ per GPa, were met within 0.4, and nine in ten within 1.1."}, "notes": ["A Grüneisen parameter is −d ln ν/d ln V, and a slope is that times the frequency over the bulk modulus, both at zero pressure and 0 K.", "Under 50 cm⁻¹ neither a Grüneisen parameter nor a slope counts as a value, since a small error in the forces can change them much.", "In our tests, two codes' Grüneisen parameters differed by up to 0.15 for lines above 170 cm⁻¹, and mostly by up to 0.4 for those from 90 to 150, and none under 90 was compared. For a line near 90 cm⁻¹ that pressure softens fast, they were −5.9 and −4.4.", "Polar modes are taken at their transverse frequencies.", "The cell's angles change too, so the axes' changes needn't add up to the volume's.", "The remaining notes are on the crystal's structure and ground state.", "The gap in r²SCAN is typically 20 to 30% too narrow, by our tests."], "caution": "Some of these results are doubtful; see the notes after them.", "structure": {"cell": {"a": 8.12, "b": 11.847, "c": 7.777, "beta": 101.13}, "sites": [["Cs", "4g", 0, 0.2455, 0], ["C", "4i", 0.1838, 0, 0.7113], ["C", "4i", 0.2672, 0, 0.3798], ["C", "8j", 0.2091, 0.1027, 0.6321], ["O", "8j", 0.1992, 0.1991, 0.6975], ["N", "8j", 0.25, 0.0968, 0.4656], ["H", "4i", 0.1527, 0, 0.8401], ["H", "8j", 0.2311, 0.3277, 0.5946], ["S", "4i", 0.3063, 0, 0.1738]], "relaxed_in": "r²SCAN", "starting_structure": "a measured one from the Crystallography Open Database"}, "values": {"highest_mode_slope_cm-1_per_GPa": 3.1, "highest_mode_gruneisen_parameter": 0.01, "least_gruneisen_parameter_of_modes_from_50_cm-1": null, "modes": [{"frequency_cm-1": 32, "symmetry": "Ag", "allowed_in": "Raman", "gruneisen_parameter": null, "slope_cm-1_per_GPa": null, "kinetic_energy_and_motion": "Cs 89%"}, {"frequency_cm-1": 45, "symmetry": "Bg", "allowed_in": "Raman", "gruneisen_parameter": null, "slope_cm-1_per_GPa": null, "kinetic_energy_and_motion": "Cs 94%"}, {"frequency_cm-1": 55, "symmetry": "Au", "allowed_in": "infrared", "gruneisen_parameter": 0.8, "slope_cm-1_per_GPa": 4.4, "kinetic_energy_and_motion": "Cs 48%, C 20%, O 18%"}, {"frequency_cm-1": 63, "symmetry": "Bu", "allowed_in": "infrared", "gruneisen_parameter": 1.6, "slope_cm-1_per_GPa": 10.3, "kinetic_energy_and_motion": "Cs 46%, S 27%"}, {"frequency_cm-1": 68, "symmetry": "Ag", "allowed_in": "Raman", "gruneisen_parameter": 3.0, "slope_cm-1_per_GPa": 20.7, "kinetic_energy_and_motion": "S 67%"}, {"frequency_cm-1": 73, "symmetry": "Bg", "allowed_in": "Raman", "gruneisen_parameter": 1.5, "slope_cm-1_per_GPa": 10.6, "kinetic_energy_and_motion": "Cs 94%"}, {"frequency_cm-1": 81, "symmetry": "Bu", "allowed_in": "infrared", "gruneisen_parameter": 1.6, "slope_cm-1_per_GPa": 13.2, "kinetic_energy_and_motion": "Cs 41%, S 25%"}, {"frequency_cm-1": 92, "symmetry": "Ag", "allowed_in": "Raman", "gruneisen_parameter": 3.8, "slope_cm-1_per_GPa": 35.2, "kinetic_energy_and_motion": "C 44%, O 34%"}, {"frequency_cm-1": 93, "symmetry": "Au", "allowed_in": "infrared", "gruneisen_parameter": 2.7, "slope_cm-1_per_GPa": 25.0, "kinetic_energy_and_motion": "O 60%, N 19%; turns C₄H₃O₂N₂S groups"}, {"frequency_cm-1": 93, "symmetry": "Bu", "allowed_in": "infrared", "gruneisen_parameter": 2.2, "slope_cm-1_per_GPa": 20.8, "kinetic_energy_and_motion": "S 33%, C 23%, O 23%; turns C₄H₃O₂N₂S groups"}, {"frequency_cm-1": 112, "symmetry": "Au", "allowed_in": "infrared", "gruneisen_parameter": 1.2, "slope_cm-1_per_GPa": 13.4, "kinetic_energy_and_motion": "S 43%, O 31%, C 15%; turns C₄H₃O₂N₂S groups"}, {"frequency_cm-1": 113, "symmetry": "Ag", "allowed_in": "Raman", "gruneisen_parameter": 1.0, "slope_cm-1_per_GPa": 11.8, "kinetic_energy_and_motion": "C 35%, S 26%, N 20%; shifts C₄H₃O₂N₂S groups"}, {"frequency_cm-1": 114, "symmetry": "Bg", "allowed_in": "Raman", "gruneisen_parameter": 1.0, "slope_cm-1_per_GPa": 11.2, "kinetic_energy_and_motion": "O 62%; turns C₄H₃O₂N₂S groups"}, {"frequency_cm-1": 123, "symmetry": "Bg", "allowed_in": "Raman", "gruneisen_parameter": 1.0, "slope_cm-1_per_GPa": 11.9, "kinetic_energy_and_motion": "S 55%, O 16%"}, {"frequency_cm-1": 156, "symmetry": "Ag", "allowed_in": "Raman", "gruneisen_parameter": null, "slope_cm-1_per_GPa": null, "kinetic_energy_and_motion": "N 47%, O 16%, S 16%; bends C₄H₃O₂N₂S groups"}, {"frequency_cm-1": 159, "symmetry": "Bu", "allowed_in": "infrared", "gruneisen_parameter": null, "slope_cm-1_per_GPa": null, "kinetic_energy_and_motion": "N 45%, O 24%; bends C₄H₃O₂N₂S groups"}, {"frequency_cm-1": 169, "symmetry": "Bg", "allowed_in": "Raman", "gruneisen_parameter": 1.0, "slope_cm-1_per_GPa": 16.7, "kinetic_energy_and_motion": "O 44%, C 39%"}, {"frequency_cm-1": 204, "symmetry": "Bu", "allowed_in": "infrared", "gruneisen_parameter": 0.59, "slope_cm-1_per_GPa": 12.2, "kinetic_energy_and_motion": "C 58%, O 33%; bends C₄H₃O₂N₂S groups"}, {"frequency_cm-1": 215, "symmetry": "Bg", "allowed_in": "Raman", "gruneisen_parameter": 0.42, "slope_cm-1_per_GPa": 9.1, "kinetic_energy_and_motion": "N 78%; bends C₄H₃O₂N₂S groups"}, {"frequency_cm-1": 218, "symmetry": "Ag", "allowed_in": "Raman", "gruneisen_parameter": 0.88, "slope_cm-1_per_GPa": 19.4, "kinetic_energy_and_motion": "C 52%, O 43%; bends C₄H₃O₂N₂S groups"}, {"frequency_cm-1": 233, "symmetry": "Au", "allowed_in": "infrared", "gruneisen_parameter": 0.34, "slope_cm-1_per_GPa": 7.8, "kinetic_energy_and_motion": "N 69%, O 27%; bends C₄H₃O₂N₂S groups"}, {"frequency_cm-1": 284, "symmetry": "Au", "allowed_in": "infrared", "gruneisen_parameter": 0.28, "slope_cm-1_per_GPa": 8.0, "kinetic_energy_and_motion": "S 39%, O 31%, N 15%; bends C₄H₃O₂N₂S groups"}, {"frequency_cm-1": 287, "symmetry": "Bg", "allowed_in": "Raman", "gruneisen_parameter": 0.17, "slope_cm-1_per_GPa": 4.9, "kinetic_energy_and_motion": "O 38%, S 33%, N 17%; bends C₄H₃O₂N₂S groups"}, {"frequency_cm-1": 406, "symmetry": "Ag", "allowed_in": "Raman", "gruneisen_parameter": 0.13, "slope_cm-1_per_GPa": 5.5, "kinetic_energy_and_motion": "O 75%, S 21%; bends C₄H₃O₂N₂S groups"}, {"frequency_cm-1": 408, "symmetry": "Bu", "allowed_in": "infrared", "gruneisen_parameter": 0.12, "slope_cm-1_per_GPa": 5.0, "kinetic_energy_and_motion": "O 55%, S 39%; bends C₄H₃O₂N₂S groups"}, {"frequency_cm-1": 466, "symmetry": "Ag", "allowed_in": "Raman", "gruneisen_parameter": 0.02, "slope_cm-1_per_GPa": 0.8, "kinetic_energy_and_motion": "C 39%, S 35%; bends C₄H₃O₂N₂S groups"}, {"frequency_cm-1": 490, "symmetry": "Bu", "allowed_in": "infrared", "gruneisen_parameter": 0.07, "slope_cm-1_per_GPa": 3.5, "kinetic_energy_and_motion": "C 39%, O 23%, S 20%; bends C₄H₃O₂N₂S groups"}, {"frequency_cm-1": 517, "symmetry": "Bg", "allowed_in": "Raman", "gruneisen_parameter": 0.03, "slope_cm-1_per_GPa": 1.3, "kinetic_energy_and_motion": "N 37%, C 31%, O 26%; bends C₄H₃O₂N₂S groups"}, {"frequency_cm-1": 533, "symmetry": "Au", "allowed_in": "infrared", "gruneisen_parameter": 0.1, "slope_cm-1_per_GPa": 5.6, "kinetic_energy_and_motion": "N 37%, C 30%, O 28%; bends C₄H₃O₂N₂S groups"}, {"frequency_cm-1": 607, "symmetry": "Bu", "allowed_in": "infrared", "gruneisen_parameter": 0.04, "slope_cm-1_per_GPa": 2.5, "kinetic_energy_and_motion": "O 55%, C 30%; bends C₄H₃O₂N₂S groups"}, {"frequency_cm-1": 608, "symmetry": "Bg", "allowed_in": "Raman", "gruneisen_parameter": 0.05, "slope_cm-1_per_GPa": 3.0, "kinetic_energy_and_motion": "C 38%, O 33%, N 17%; bends C₄H₃O₂N₂S groups"}, {"frequency_cm-1": 617, "symmetry": "Ag", "allowed_in": "Raman", "gruneisen_parameter": 0.08, "slope_cm-1_per_GPa": 4.7, "kinetic_energy_and_motion": "O 56%, C 30%; bends C₄H₃O₂N₂S groups"}, {"frequency_cm-1": 627, "symmetry": "Au", "allowed_in": "infrared", "gruneisen_parameter": 0.08, "slope_cm-1_per_GPa": 5.1, "kinetic_energy_and_motion": "C 37%, O 37%, N 16%; bends C₄H₃O₂N₂S groups"}, {"frequency_cm-1": 642, "symmetry": "Bu", "allowed_in": "infrared", "gruneisen_parameter": -0.11, "slope_cm-1_per_GPa": -7.1, "kinetic_energy_and_motion": "C 78%; bends C₄H₃O₂N₂S groups"}, {"frequency_cm-1": 646, "symmetry": "Ag", "allowed_in": "Raman", "gruneisen_parameter": -0.01, "slope_cm-1_per_GPa": -0.5, "kinetic_energy_and_motion": "C 79%; bends C₄H₃O₂N₂S groups"}, {"frequency_cm-1": 727, "symmetry": "Ag", "allowed_in": "Raman", "gruneisen_parameter": null, "slope_cm-1_per_GPa": null, "kinetic_energy_and_motion": "H 48%, C 35%, N 17%; bends C₄H₃O₂N₂S groups"}, {"frequency_cm-1": 729, "symmetry": "Bu", "allowed_in": "infrared", "gruneisen_parameter": null, "slope_cm-1_per_GPa": null, "kinetic_energy_and_motion": "H 43%, C 39%, N 17%; bends C₄H₃O₂N₂S groups"}, {"frequency_cm-1": 730, "symmetry": "Bg", "allowed_in": "Raman", "gruneisen_parameter": -0.06, "slope_cm-1_per_GPa": -4.2, "kinetic_energy_and_motion": "C 83%; bends C₄H₃O₂N₂S groups"}, {"frequency_cm-1": 734, "symmetry": "Au", "allowed_in": "infrared", "gruneisen_parameter": 0.01, "slope_cm-1_per_GPa": 0.6, "kinetic_energy_and_motion": "C 84%; bends C₄H₃O₂N₂S groups"}, {"frequency_cm-1": 799, "symmetry": "Bu", "allowed_in": "infrared", "gruneisen_parameter": null, "slope_cm-1_per_GPa": null, "kinetic_energy_and_motion": "C 59%, H 36%; bends C₄H₃O₂N₂S groups"}, {"frequency_cm-1": 802, "symmetry": "Ag", "allowed_in": "Raman", "gruneisen_parameter": null, "slope_cm-1_per_GPa": null, "kinetic_energy_and_motion": "C 63%, H 31%; bends C₄H₃O₂N₂S groups"}, {"frequency_cm-1": 908, "symmetry": "Bg", "allowed_in": "Raman", "gruneisen_parameter": 0.07, "slope_cm-1_per_GPa": 6.3, "kinetic_energy_and_motion": "H 90%; bends C₄H₃O₂N₂S groups"}, {"frequency_cm-1": 941, "symmetry": "Ag", "allowed_in": "Raman", "gruneisen_parameter": 0.12, "slope_cm-1_per_GPa": 11.5, "kinetic_energy_and_motion": "H 79%; bends C₄H₃O₂N₂S groups"}, {"frequency_cm-1": 944, "symmetry": "Bu", "allowed_in": "infrared", "gruneisen_parameter": 0.07, "slope_cm-1_per_GPa": 7.0, "kinetic_energy_and_motion": "C 46%, N 36%"}, {"frequency_cm-1": 949, "symmetry": "Ag", "allowed_in": "Raman", "gruneisen_parameter": 0.09, "slope_cm-1_per_GPa": 8.6, "kinetic_energy_and_motion": "C 38%, N 30%, H 22%"}, {"frequency_cm-1": 949, "symmetry": "Au", "allowed_in": "infrared", "gruneisen_parameter": 0.13, "slope_cm-1_per_GPa": 12.0, "kinetic_energy_and_motion": "H 90%; bends C₄H₃O₂N₂S groups"}, {"frequency_cm-1": 951, "symmetry": "Bu", "allowed_in": "infrared", "gruneisen_parameter": 0.06, "slope_cm-1_per_GPa": 5.7, "kinetic_energy_and_motion": "H 94%; bends C₄H₃O₂N₂S groups"}, {"frequency_cm-1": 1001, "symmetry": "Au", "allowed_in": "infrared", "gruneisen_parameter": 0.1, "slope_cm-1_per_GPa": 10.4, "kinetic_energy_and_motion": "N 41%, H 32%, C 22%"}, {"frequency_cm-1": 1010, "symmetry": "Bg", "allowed_in": "Raman", "gruneisen_parameter": 0.11, "slope_cm-1_per_GPa": 11.6, "kinetic_energy_and_motion": "N 41%, H 33%, C 21%"}, {"frequency_cm-1": 1014, "symmetry": "Bu", "allowed_in": "infrared", "gruneisen_parameter": 0.01, "slope_cm-1_per_GPa": 1.3, "kinetic_energy_and_motion": "N 61%, C 21%"}, {"frequency_cm-1": 1014, "symmetry": "Ag", "allowed_in": "Raman", "gruneisen_parameter": 0.01, "slope_cm-1_per_GPa": 0.7, "kinetic_energy_and_motion": "N 64%, C 20%"}, {"frequency_cm-1": 1210, "symmetry": "Bu", "allowed_in": "infrared", "gruneisen_parameter": 0.07, "slope_cm-1_per_GPa": 8.7, "kinetic_energy_and_motion": "C 44%, H 34%, N 20%; stretches C–N"}, {"frequency_cm-1": 1216, "symmetry": "Ag", "allowed_in": "Raman", "gruneisen_parameter": 0.06, "slope_cm-1_per_GPa": 7.8, "kinetic_energy_and_motion": "C 48%, H 32%, N 19%; stretches C–N"}, {"frequency_cm-1": 1247, "symmetry": "Au", "allowed_in": "infrared", "gruneisen_parameter": 0.09, "slope_cm-1_per_GPa": 11.2, "kinetic_energy_and_motion": "C 44%, H 43%"}, {"frequency_cm-1": 1249, "symmetry": "Bg", "allowed_in": "Raman", "gruneisen_parameter": 0.09, "slope_cm-1_per_GPa": 10.9, "kinetic_energy_and_motion": "C 44%, H 41%"}, {"frequency_cm-1": 1328, "symmetry": "Bg", "allowed_in": "Raman", "gruneisen_parameter": 0.03, "slope_cm-1_per_GPa": 3.6, "kinetic_energy_and_motion": "C 53%, O 27%, H 17%"}, {"frequency_cm-1": 1329, "symmetry": "Au", "allowed_in": "infrared", "gruneisen_parameter": 0.04, "slope_cm-1_per_GPa": 5.4, "kinetic_energy_and_motion": "C 54%, O 24%, H 18%"}, {"frequency_cm-1": 1370, "symmetry": "Ag", "allowed_in": "Raman", "gruneisen_parameter": 0.07, "slope_cm-1_per_GPa": 9.0, "kinetic_energy_and_motion": "C 83%"}, {"frequency_cm-1": 1398, "symmetry": "Bu", "allowed_in": "infrared", "gruneisen_parameter": 0.07, "slope_cm-1_per_GPa": 10.4, "kinetic_energy_and_motion": "C 86%"}, {"frequency_cm-1": 1454, "symmetry": "Bg", "allowed_in": "Raman", "gruneisen_parameter": 0.05, "slope_cm-1_per_GPa": 6.7, "kinetic_energy_and_motion": "C 46%, N 22%, H 20%"}, {"frequency_cm-1": 1459, "symmetry": "Au", "allowed_in": "infrared", "gruneisen_parameter": 0.05, "slope_cm-1_per_GPa": 7.0, "kinetic_energy_and_motion": "H 40%, C 28%, N 21%"}, {"frequency_cm-1": 1493, "symmetry": "Bg", "allowed_in": "Raman", "gruneisen_parameter": 0.04, "slope_cm-1_per_GPa": 6.0, "kinetic_energy_and_motion": "H 47%, C 46%"}, {"frequency_cm-1": 1495, "symmetry": "Au", "allowed_in": "infrared", "gruneisen_parameter": 0.05, "slope_cm-1_per_GPa": 7.5, "kinetic_energy_and_motion": "C 52%, H 37%"}, {"frequency_cm-1": 1572, "symmetry": "Ag", "allowed_in": "Raman", "gruneisen_parameter": 0.03, "slope_cm-1_per_GPa": 4.0, "kinetic_energy_and_motion": "C 45%, H 24%, N 16%"}, {"frequency_cm-1": 1575, "symmetry": "Bu", "allowed_in": "infrared", "gruneisen_parameter": 0.04, "slope_cm-1_per_GPa": 6.3, "kinetic_energy_and_motion": "H 40%, C 29%, N 22%"}, {"frequency_cm-1": 1638, "symmetry": "Au", "allowed_in": "infrared", "gruneisen_parameter": 0.04, "slope_cm-1_per_GPa": 6.1, "kinetic_energy_and_motion": "C 69%, H 17%"}, {"frequency_cm-1": 1650, "symmetry": "Bu", "allowed_in": "infrared", "gruneisen_parameter": 0.0, "slope_cm-1_per_GPa": 0.1, "kinetic_energy_and_motion": "C 58%, H 20%, O 17%; stretches C–O"}, {"frequency_cm-1": 1657, "symmetry": "Bg", "allowed_in": "Raman", "gruneisen_parameter": 0.01, "slope_cm-1_per_GPa": 1.0, "kinetic_energy_and_motion": "C 59%, H 28%"}, {"frequency_cm-1": 1677, "symmetry": "Ag", "allowed_in": "Raman", "gruneisen_parameter": 0.05, "slope_cm-1_per_GPa": 8.5, "kinetic_energy_and_motion": "C 43%, H 40%"}, {"frequency_cm-1": 3083, "symmetry": "Bg", "allowed_in": "Raman", "gruneisen_parameter": -0.15, "slope_cm-1_per_GPa": -45.5, "kinetic_energy_and_motion": "H 92%; stretches N–H"}, {"frequency_cm-1": 3091, "symmetry": "Au", "allowed_in": "infrared", "gruneisen_parameter": -0.14, "slope_cm-1_per_GPa": -43.3, "kinetic_energy_and_motion": "H 92%; stretches N–H"}, {"frequency_cm-1": 3097, "symmetry": "Ag", "allowed_in": "Raman", "gruneisen_parameter": -0.14, "slope_cm-1_per_GPa": -43.3, "kinetic_energy_and_motion": "H 91%; stretches N–H"}, {"frequency_cm-1": 3140, "symmetry": "Bu", "allowed_in": "infrared", "gruneisen_parameter": -0.13, "slope_cm-1_per_GPa": -42.5, "kinetic_energy_and_motion": "H 91%; stretches N–H"}, {"frequency_cm-1": 3214, "symmetry": "Ag", "allowed_in": "Raman", "gruneisen_parameter": 0.01, "slope_cm-1_per_GPa": 3.2, "kinetic_energy_and_motion": "H 92%; stretches C–H"}, {"frequency_cm-1": 3215, "symmetry": "Bu", "allowed_in": "infrared", "gruneisen_parameter": 0.01, "slope_cm-1_per_GPa": 3.1, "kinetic_energy_and_motion": "H 92%; stretches C–H"}], "bulk_modulus_GPa": 10.0, "percent_change_of_axes_for_1_percent_of_volume": {"a": 0.54, "b": 0.06, "c": 0.24}}, "ground_state": {"method": "r²SCAN", "program": "dft", "energy_above_hull_meV_per_atom": 74, "magnetic_order": "none"}, "notes_on_the_results": {"notes": ["The lines at 156, 159, 727, 729, 799 and 802 cm⁻¹ move too unevenly on the two sides to have a single slope. Squeezing and stretching give Grüneisen parameters of 0.91 and −0.09 at 156 cm⁻¹; 1.01 and 0.00 at 159 cm⁻¹; −0.06 and −0.30 at 727 cm⁻¹; 0.03 and −0.18 at 729 cm⁻¹; −0.01 and −0.23 at 799 cm⁻¹; 0.02 and −0.18 at 802 cm⁻¹. Any other figure for such a line is the mean of the two sides', and counts as no value.", "In its harmonic spectrum, by frozen waves, a mode at Γ or on the zone's boundary is too soft, beside the calculation's noise, to be sure of its frequency or that it's real."]}, "run_times": {"this_property": ["r²SCAN relaxation in a fixed cell, 9 runs (26 atoms, 135 k-points): from 10 s (4 steps) to 43 s (8 steps) on 16 vCPUs, summing to 3.0 min.", "r²SCAN DFPT Γ-point phonons with their ground state, 3 runs (26 atoms, 24 k-points): 15 to 48 s each on 16 vCPUs, summing to 98 s.", "Together these used 74 vCPU-minutes."]}}